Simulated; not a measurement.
{"formula": "Na3AlF6", "space_group": "P2_1/c", "property": "the cohesive energy", "method": {"name": "diffusion Monte Carlo on cohesion, starting from the crystal as relaxed in r²SCAN", "program": "QMCPACK 4.4.0; Quantum ESPRESSO 7.5", "as_run": ["QMCPACK calculated the energy by diffusion Monte Carlo, with the nodes of LDA's orbitals, for the structure that r²SCAN relaxed, and moved no atom."], "by_quantity": ["cohesive energy: diffusion Monte Carlo"], "in_general": "Fixed-node diffusion Monte Carlo on LDA's orbitals with ccECP pseudopotentials, extrapolated from two supercells and two time steps, without vibrations or spin–orbit coupling. In our tests this set-up missed twelve simple crystals' measurements without zero-point energy (Goldzak et al., 2022) by 0.05 eV per atom on average and 0.12 at most. r²SCAN's average was 0.06. This set-up missed some compounds of Ti or later groups' metals by up to 0.8. Quantum ESPRESSO gives the crystal's orbitals and size corrections, and QMCPACK its energy. The free atoms are QMCPACK's on PySCF's orbitals, or PySCF's alone for H, Li, Be, Na and Mg. Our own scripts extrapolate the energies.", "caveats": ["The error is that of the walks' statistics and of the extrapolation from two supercells to an endless crystal, with an allowance for the fixed nodes and the pseudopotentials. That allowance, 0.06 eV per atom, mostly cancels between two forms of one formula. But a run scatters by about 0.02, or about its statistical error where that is larger, and such scatter doesn't cancel."]}, "notes": ["QMCPACK calculated the energy by diffusion Monte Carlo, with the nodes of LDA's orbitals, for the structure that r²SCAN relaxed, and moved no atom.", "The error is that of the walks' statistics and of the extrapolation from two supercells to an endless crystal, with an allowance for the fixed nodes and the pseudopotentials. That allowance, 0.06 eV per atom, mostly cancels between two forms of one formula. But a run scatters by about 0.02, or about its statistical error where that is larger, and such scatter doesn't cancel. The statistical error is a chosen aim, which longer walks would lower."], "values": {"cohesive_energy_by_diffusion_Monte_Carlo_in_eV_per_atom": 4.7, "correction_by_diffusion_Monte_Carlo_to_the_cohesive_energy_in_eV_per_atom": 0.09}, "structure": {"cell": {"a": 5.354, "b": 5.585, "c": 9.361, "beta": 124.57}, "sites": [["Na", "2a", 0, 0, 0], ["Na", "4e", 0.2289, 0.0582, 0.7467], ["Al", "2d", 0.5, 0, 0.5], ["F", "4e", 0.1767, 0.1749, 0.4512], ["F", "4e", 0.2687, 0.7307, 0.4333], ["F", "4e", 0.3897, 0.0478, 0.2799]], "relaxed_in": "r²SCAN", "starting_structure": "a measured one from the Crystallography Open Database"}, "notes_on_the_results": {"notes": ["Cohesive energy by diffusion Monte Carlo: 4.70 ± 0.08 eV per atom, from free atoms with the same pseudopotentials, without zero-point motion.", "r²SCAN itself gives 4.61 eV per atom, so the correction by diffusion Monte Carlo is 0.09 ± 0.08.", "The walks were in supercells of 20 and 60 atoms at a time step of 0.025 Ha⁻¹, and in the smaller at 0.05 too. Their cohesive energies were first corrected in LDA, by −0.010 and +0.000 eV per atom for their k-points, and by −0.283 and −0.094 for their size, after Kwee, Zhang and Krakauer (2008). The extrapolation to an endless crystal then changes the larger's by +0.041, and that to no time step by −0.054. The walks' statistics alone give an error of 0.023."], "on_the_method": {"uncertainty_of_the_calculation": {"cohesive energy": "0.08 eV per atom"}}}, "run_times": {"this_calculation": ["Quantum ESPRESSO, LDA ground states without and with the KZK finite-size correction (20 atoms, 4×4×4 k-mesh, 480 Ry cutoff): 6.0 min on 32 vCPUs (Intel Xeon)."]}}